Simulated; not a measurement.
{"formula": "Al2O3", "space_group": "Pna2_1", "property": "Seebeck coefficient against doping and temperature", "of": {"carriers": "electrons"}, "method": {"name": "Boltzmann equation at a constant relaxation time, on HSE06's bands with spin–orbit coupling, as our own script fitted them to its levels and r²SCAN's", "program": "The DFT code and BoltzTraP2 26.3.1", "known_error": "In our only tests with gaps over 1 eV in r²SCAN, on three oxides and TiCoSb, whose gaps reach 2.2 eV, it fell short of all 14 measured coefficients, typically by a third. Our checks add no k-points between the lines that a note describes, so a value can occasionally be off by several times what they show, above all where many bands cross near an edge, as in a supercell."}, "notes": ["Each mass is that of one parabolic band with as many electrons and the same conductivity or Seebeck coefficient.", "The values without an axis are for grains of all orientations side by side.", "While one sign of carrier conducts, the coefficient depends on how the relaxation time changes with energy, and not on its length. The second set of values has scattering in proportion to the density of states, which in doped crystals missed measurements by more, nearly always falling short, and sometimes had the wrong sign.", "The highest power factor is sought among the dopings of 10¹⁷ to 10²¹ per cm³ that give the coefficient the carriers' own sign, and leave the Fermi level within 0.5 eV of the gap.", "Doping only moves the Fermi level in the static crystal's bands, which is crude at 10²¹ per cm³. Phonon drag and polarons are left out, and whether the crystal can be so doped or so heated isn't calculated.", "The remaining notes are on the crystal's structure and ground state.", "A real form can lie above another if it is made at high pressure or temperature. DFT can also misrank two forms, as r²SCAN puts rutile above anatase, and hcp Co above bcc.", "The gap in r²SCAN is typically 20 to 30% too narrow, by our tests."], "structure": {"cell": {"a": 4.837, "b": 8.312, "c": 8.937}, "sites": [["Al", "4a", 0.1732, 0.0305, 0], ["Al", "4a", 0.1837, 0.66, 0.0098], ["Al", "4a", 0.1861, 0.346, 0.7881], ["Al", "4a", 0.177, 0.3476, 0.2007], ["O", "4a", 0.0204, 0.8243, 0.1288], ["O", "4a", 0.0216, 0.4881, 0.6353], ["O", "4a", 0.0186, 0.1685, 0.1411], ["O", "4a", 0.1567, 0.6686, 0.3742], ["O", "4a", 0.157, 0.999, 0.4054], ["O", "4a", 0.1567, 0.3388, 0.3997]], "relaxed_in": "r²SCAN", "starting_structure": "a measured one from the Crystallography Open Database"}, "values": {"net_doping_per_cm3": [1e+18, 1e+19, 1e+20, 1e+21], "seebeck_coefficient_microvolt_per_K": {"300 K": [-370, -182, -54, null], "600 K": [-460, -266, -101, null], "900 K": [-513, -317, -140, null]}, "seebeck_coefficient_with_scattering_by_density_of_states_microvolt_per_K": {"300 K": [-325, -143, -34, null], "600 K": [-413, -221, -69, null], "900 K": [-465, -270, -100, null]}, "seebeck_coefficient_by_axis_microvolt_per_K": {"a": {"300 K": [-370, -182, -54, null], "600 K": [-460, -266, -101, null], "900 K": [-514, -317, -140, null]}, "b": {"300 K": [null, null, -54, null], "600 K": [null, -266, -101, null], "900 K": [-514, -318, -140, null]}, "c": {"300 K": [-369, null, -54, null], "600 K": [-460, null, -101, null], "900 K": [-513, -317, -139, null]}}, "conductivity_over_relaxation_time_1e18_per_ohm_m_s": {"300 K": [0.073, 0.72, 6.9, null], "600 K": [0.071, 0.71, 6.8, null], "900 K": [0.069, 0.69, 6.7, null]}, "conductivity_over_relaxation_time_by_axis_1e18_per_ohm_m_s": {"a": {"300 K": [0.074, 0.74, 7.0, null], "600 K": [0.072, 0.72, 6.9, null], "900 K": [0.071, 0.7, 6.8, null]}, "b": {"300 K": [null, null, 6.9, null], "600 K": [null, 0.71, 6.8, null], "900 K": [0.069, 0.69, 6.7, null]}, "c": {"300 K": [0.071, null, 6.7, null], "600 K": [0.069, null, 6.6, null], "900 K": [0.068, 0.67, 6.5, null]}}, "fermi_level_above_the_conduction_band_bottom_eV": {"300 K": [-0.04, 0.03, 0.2, null], "600 K": [-0.15, -0.02, 0.18, null], "900 K": [-0.27, -0.08, 0.17, null]}, "conductivity_mass_in_electron_masses": {"300 K": [0.39, 0.39, 0.41, null], "600 K": [0.4, 0.4, 0.41, null], "900 K": [0.41, 0.41, 0.42, null]}, "seebeck_mass_in_electron_masses": {"300 K": [0.38, 0.38, 0.39, null], "600 K": [0.38, 0.39, 0.39, null], "900 K": [0.39, 0.39, 0.4, null]}, "highest_power_factor_over_relaxation_time_1e10_W_per_m_K2_s": {"300 K": null, "600 K": 7.2, "900 K": 13}, "doping_at_that_power_factor_per_cm3": {"300 K": null, "600 K": 6e+19, "900 K": 1e+20}, "seebeck_coefficient_at_that_power_factor_microvolt_per_K": {"300 K": null, "600 K": -131, "900 K": -132}, "gap_of_these_bands_eV": 7.0}, "ground_state": {"method": "r²SCAN", "program": "dft", "energy_above_hull_meV_per_atom": 25, "magnetic_order": "none"}, "notes_on_the_results": {"notes": ["The bands are r²SCAN's, corrected by a fit to HSE06's own levels at 38 k-points. Near the edges the fit misses a point that is left out of it by about 3 meV, on average.", "The bands have a gap of 7.00 eV, against a gap of 5.99 eV in r²SCAN with spin–orbit coupling.", "Within 0.3 eV of their bottom, the conduction bands have minima at Γ (one valley).", "The sums count the calculated bands' states within 1.2 eV of the band edges, with BoltzTraP2's limit on the Fermi function's argument (fd._FD_XMAX) set to 60. For the second set, our script finds the mean squared velocity at each energy in bins of 0.005 meV, on up to eight randomly shifted k-meshes.", "BoltzTraP2 interpolated the bands from 281 k-points that symmetry leaves distinct, and misses further points near the edges by about 1 meV. The crystal's lattice planes lie up to 8.9 Å apart, so each k-point near a band edge was put on a line of 12 across the zone, at right angles to those planes. As a check, the sums were repeated with lines of half as many, and with a Fourier series that is smoother from one line to the next, each time with other random shifts. That changes the given tables of Seebeck coefficients and conductivities by 5% or less, with a coefficient's size taken as at least 86 μV/K and at most 500. Any that it changes by over 5%, or doesn't give, is null, as is an axis's coefficient wherever its conductivity is. So is any mass or power factor that rests on one, or itself changes by over 10%, or whose best doping isn't settled.", "A Seebeck coefficient is also null where the Fermi level would lie over 0.5 eV beyond the gap, which wasn't calculated.", "The remaining notes are on the crystal's structure and ground state.", "The crystal lies 25 meV per atom above another structure of this formula, a measured one (COD 2300448) in space group R-3c."]}, "run_times": {"this_property": ["r²SCAN+SOC single point with band energies, 8 runs (40 atoms, 24 k-points): from 30 s (bands at 8 k-points) to 5.3 min (bands at 66 k-points) on 16 vCPUs, summing to 14 min.", "Gaussian-process model of a hybrid's correction to the bands, 3 runs: 1 to 2 s each on 4 vCPUs (AMD EPYC), summing to 4 s.", "HSE06+SOC single point with band energies, 4 runs (40 atoms, 12 k-points, light settings): from 2.6 min (bands at 6 k-points) to 3.9 min (bands at 9 k-points) on 32 vCPUs (AMD EPYC), summing to 12 min.", "BoltzTraP2, band interpolation and Boltzmann transport, 3 runs (40 atoms, 32 bands): from 30 s to 37 s (both of those: 281 irreducible k-points) on 4 vCPUs (AMD EPYC), summing to 1.7 min.", "BoltzTraP2, band interpolation and search for valleys (40 atoms, 32 bands, 89 irreducible k-points): 3 s on 4 vCPUs (AMD EPYC).", "Together these used 11 vCPU-hours."]}}